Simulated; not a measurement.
{"material": "amorphous SiO₂/largely crystalline HfO₂ with an oxide layer of 50% Ga and 50% Sr", "family": "dipole layers between amorphous silica and largely crystalline hafnia", "design": {"dopant": "Sr", "codopant": "Ga", "share": 50}, "added_cations_1e14_per_cm2": {"Ga": 3.63, "Sr": 3.63}, "method": "Learned potentials made this structure. NEP89 quenched the two films, and PET-MAD relaxed them, and then, with every mass set to 25 u, melted the middle of the stack at 5000 K, held it at 3200 K for 4.5 ps, cooled it to 1400 K in 9 ps and then to 100 K, and relaxed it. r²SCAN at 500 eV (PAW, Γ point, dipole correction) then relaxed it for up to 12 steps, towards 0.12 eV/Å. Atoms tagged 0 stayed where the potentials put them, and those tagged 2 moved as one body. The undoped stacks' and crystalline oxides' values were calculated beforehand in the DFT code, with the same PAW files. A threshold shift is the vacuum step of a blank, which is the same stack with a layer of HfO₂, less this stack's.", "check_against_measurements": "This method missed its check: for six elements, differences between mean shifts were 0.32 V off, where 0.25 was allowed and predicting no change gives 0.44. That supports a large change's direction, and not its size. The other quantities are unchecked. No measured shift was compared for Ga. Measured with Sr alone, in other stacks: the most negative of five caps of unknown dose (Kirsch et al., Applied Physics Letters, 2008), whose shifts were 0.25 to 0.6 V in size (Sivasubramani et al., VLSI Symposium 2007).", "limits": "There is no silicon channel, gate metal or fixed charge, and the layer was put at the interface by hand. The potentials have no explicit long-range electrostatics. PET-MAD's energies favour large dipoles more than r²SCAN's do, so it probably exaggerates differences between layers. The slab's free faces can set its gap. The melt's height is fixed by an assumed volume for each oxide, which the added thickness mostly repeats.", "note": "This is one small glass. Its step scatters from glass to glass by 0.6 to 1.2 V, depending on the layer, so only the mean of many is a prediction. A state's shares are as the DFT code divides it among the atoms, and another division would give other shares.", "zero_of_the_shifts": "The blank only adds HfO₂ to HfO₂, which should shift nothing, yet its vacuum step lies 0.26 ± 0.05 V from that of the stack with no layer, for an unknown cause. So the zero of these shifts is unsure by about that much, and those from the blank were mostly more negative than the measured ones.", "threshold_shift_of_all_cells_V": {"mean": -0.615, "standard_error": 0.08, "cells": 128, "mean_from_the_stack_with_no_layer": -0.35}, "r2SCAN": {"vacuum_step_hafnia_less_silica_eV": -1.158, "slab_gap_eV": 3.987, "highest_filled_state_shares": {"Si": 0.04, "O": 0.94, "Hf": 0.0, "Sr": 0.01, "Ga": 0.01}, "lowest_empty_state_shares": {"Si": 0.07, "O": 0.59, "Hf": 0.04, "Sr": 0.14, "Ga": 0.16}, "threshold_shift_V": -0.368, "largest_force_left_eV_per_angstrom": 0.056, "dopants": {"Ga": {"effective_coordination_number": 4.13, "oxygen_bond_angstrom": 1.871, "share_of_its_oxygens_on_Si": 0.53, "share_of_its_oxygens_on_Hf": 0.4}, "Sr": {"effective_coordination_number": 5.32, "oxygen_bond_angstrom": 2.552, "share_of_its_oxygens_on_Si": 0.68, "share_of_its_oxygens_on_Hf": 0.36}}, "Si_O_Si_bridges": 42, "oxygens_on_one_Si": 12, "O_O_bonds": 0}, "structure_from_the_learned_potentials": {"cell_angstrom": [10.5, 10.5, 29.0], "elements": "Si Si O O Si O Si O Si Si O O O O O O Si O O Si O O Si O O O O O Si O O O O Si O O Si Si O O Si O Si Si O O Si Si O O O O O O Si O O O O O O O Si O O Si O Si Si O O Si O O O Hf Hf O Hf Hf O Hf Hf O O O O O O Hf O O O O O O O O O Hf Hf O O O Hf Hf O O O Hf O O O O Hf O Hf O O Hf Hf O Hf Hf Hf Hf O O O O O Hf O Hf O O O O O Hf O O O Hf O Sr Ga O Ga Sr Sr Ga O O O Ga O O O O O Sr", "tags": "101011110001111000100001101100000001100111100011101010011100011000010001112212221112122122111221222121121112122221211122121121211122221121211122111111111111111111", "positions_angstrom": [[4.494, 2.758, 11.395], [3.743, 7.962, 6.252], [9.447, 8.658, 13.53], [6.683, 7.696, 8.147], [8.912, 7.858, 12.224], [1.241, 7.79, 9.614], [7.401, 2.565, 13.019], [2.726, 5.635, 9.363], [7.82, 4.75, 7.305], [2.595, 2.684, 7.582], [5.491, 1.182, 6.419], [5.98, 2.719, 12.154], [6.008, 5.791, 13.126], [4.849, 1.52, 14.289], [7.035, 3.182, 14.527], [7.615, 5.301, 8.824], [2.109, 6.927, 8.562], [10.08, 1.79, 8.418], [6.216, 6.544, 10.592], [6.416, 6.373, 9.032], [4.412, 10.348, 8.381], [3.906, 3.559, 7.901], [4.159, 0.345, 6.844], [0.669, 2.019, 11.057], [4.32, 7.009, 15.028], [9.396, 4.462, 7.142], [7.803, 0.986, 13.236], [4.349, 1.312, 10.693], [6.806, 7.455, 6.536], [1.114, 6.364, 7.43], [6.284, 1.548, 8.915], [2.072, 2.208, 9.018], [2.573, 7.153, 5.4], [4.028, 4.717, 9.022], [5.128, 5.672, 8.369], [0.632, 4.315, 12.512], [10.408, 8.738, 9.523], [6.64, 1.864, 7.35], [7.368, 5.939, 6.28], [9.419, 5.202, 14.53], [0.36, 1.732, 15.131], [4.528, 4.068, 10.431], [1.35, 2.816, 12.314], [9.496, 8.738, 6.608], [3.752, 9.564, 5.952], [1.523, 3.654, 6.908], [5.465, 2.781, 15.068], [0.718, 1.408, 9.533], [8.575, 3.588, 12.51], [0.493, 5.216, 5.212], [7.286, 8.042, 12.392], [6.892, 3.44, 7.072], [1.083, 2.017, 13.67], [9.544, 8.254, 8.169], [1.056, 6.641, 5.838], [9.476, 8.483, 10.824], [0.537, 10.271, 9.583], [3.015, 3.071, 12.177], [3.296, 7.754, 7.817], [2.926, 1.389, 6.691], [8.011, 1.134, 6.952], [10.339, 0.202, 15.084], [9.582, 4.827, 12.953], [10.473, 7.84, 5.655], [5.292, 7.533, 5.92], [9.605, 1.288, 6.924], [10.063, 10.273, 6.542], [5.328, 0.425, 9.613], [0.107, 3.94, 6.204], [7.954, 8.522, 6.065], [10.096, 2.412, 5.816], [5.988, 7.063, 12.1], [1.586, 1.927, 16.207], [7.744, 9.454, 15.78], [1.87, 4.027, 21.971], [8.589, 0.526, 23.353], [6.888, 2.42, 18.262], [4.588, 7.532, 21.777], [3.343, 0.528, 23.362], [6.004, 2.278, 22.252], [0.73, 7.62, 18.286], [1.658, 9.481, 18.463], [1.466, 2.336, 18.186], [9.84, 4.03, 21.766], [5.466, 2.203, 19.881], [9.839, 0.529, 21.77], [4.639, 2.282, 23.729], [5.732, 9.208, 20.214], [4.588, 0.532, 21.774], [0.756, 5.778, 22.252], [0.409, 4.12, 18.067], [8.466, 9.257, 19.516], [0.475, 2.321, 20.054], [9.838, 7.529, 21.767], [1.869, 7.53, 21.972], [8.02, 0.735, 18.051], [9.887, 2.281, 23.726], [7.447, 9.279, 23.776], [7.446, 5.774, 23.781], [7.288, 9.298, 17.721], [6.004, 9.278, 22.254], [2.917, 3.761, 18.488], [7.142, 5.581, 16.061], [2.196, 2.278, 23.788], [9.663, 7.559, 19.587], [9.416, 0.585, 19.638], [3.216, 5.816, 20.047], [2.197, 9.279, 23.787], [0.42, 9.33, 20.159], [3.341, 7.528, 23.364], [7.118, 0.528, 21.961], [4.589, 4.036, 21.777], [1.868, 0.528, 21.974], [3.527, 6.863, 17.966], [0.756, 2.278, 22.256], [5.818, 4.276, 18.263], [7.1, 5.903, 18.169], [5.809, 5.868, 20.123], [9.888, 9.274, 23.727], [8.592, 7.525, 23.353], [9.598, 4.06, 19.618], [7.445, 2.276, 23.775], [4.557, 0.245, 19.627], [4.548, 7.488, 19.628], [0.755, 9.278, 22.255], [1.823, 5.699, 18.419], [7.119, 4.028, 21.962], [4.599, 7.813, 12.312], [8.471, 5.766, 19.678], [3.229, 9.11, 19.662], [7.115, 7.526, 21.969], [3.341, 4.028, 23.363], [9.887, 5.776, 23.724], [8.592, 4.026, 23.351], [0.483, 5.756, 20.085], [0.305, 0.51, 18.172], [4.638, 5.779, 23.738], [8.271, 3.904, 17.659], [2.195, 5.779, 23.783], [4.455, 4.249, 19.702], [2.409, 9.067, 16.591], [8.581, 7.437, 17.743], [4.64, 9.281, 23.733], [6.001, 5.776, 22.26], [1.649, 6.131, 16.307], [5.567, 10.109, 12.686], [8.472, 4.087, 15.735], [8.361, 2.436, 19.852], [8.728, 10.22, 14.408], [10.084, 7.426, 15.779], [3.361, 5.751, 13.08], [3.053, 7.338, 16.272], [2.903, 0.878, 18.541], [6.066, 9.869, 10.483], [4.659, 4.181, 14.92], [5.688, 5.765, 14.97], [5.771, 2.282, 16.576], [9.602, 2.666, 15.447], [5.51, 10.41, 17.914], [6.027, 7.617, 18.11], [9.328, 6.261, 12.203], [3.789, 0.53, 16.187]]}, "structure_after_r2SCAN": {"cell_angstrom": [10.5, 10.5, 29.0], "elements": "Si Si O O Si O Si O Si Si O O O O O O Si O O Si O O Si O O O O O Si O O O O Si O O Si Si O O Si O Si Si O O Si Si O O O O O O Si O O O O O O O Si O O Si O Si Si O O Si O O O Hf Hf O Hf Hf O Hf Hf O O O O O O Hf O O O O O O O O O Hf Hf O O O Hf Hf O O O Hf O O O O Hf O Hf O O Hf Hf O Hf Hf Hf Hf O O O O O Hf O Hf O O O O O Hf O O O Hf O Sr Ga O Ga Sr Sr Ga O O O Ga O O O O O Sr", "tags": "101011110001111000100001101100000001100111100011101010011100011000010001112212221112122122111221222121121112122221211122121121211122221121211122111111111111111111", "positions_angstrom": [[4.412, 2.718, 11.36], [3.743, 7.962, 6.252], [9.384, 8.575, 13.478], [6.683, 7.696, 8.147], [8.843, 7.803, 12.164], [1.24, 7.791, 9.61], [7.313, 2.497, 12.931], [2.727, 5.64, 9.369], [7.82, 4.75, 7.305], [2.595, 2.684, 7.582], [5.491, 1.182, 6.419], [5.909, 2.677, 12.069], [5.9, 5.752, 13.049], [4.659, 1.45, 14.102], [6.872, 3.085, 14.429], [7.615, 5.301, 8.824], [2.109, 6.927, 8.562], [10.08, 1.79, 8.418], [6.199, 6.513, 10.577], [6.416, 6.373, 9.032], [4.412, 10.348, 8.381], [3.906, 3.559, 7.901], [4.159, 0.345, 6.844], [0.588, 2.014, 11.004], [4.074, 6.898, 14.868], [9.396, 4.462, 7.142], [7.704, 0.922, 13.136], [4.285, 1.286, 10.636], [6.806, 7.455, 6.536], [1.114, 6.364, 7.43], [6.284, 1.548, 8.915], [2.072, 2.208, 9.018], [2.573, 7.153, 5.4], [4.028, 4.717, 9.022], [5.128, 5.672, 8.369], [0.539, 4.288, 12.464], [10.4, 8.73, 9.518], [6.64, 1.864, 7.35], [7.368, 5.939, 6.28], [9.246, 5.136, 14.438], [0.184, 1.678, 15.0], [4.474, 4.058, 10.436], [1.261, 2.796, 12.259], [9.496, 8.738, 6.608], [3.752, 9.564, 5.952], [1.523, 3.654, 6.908], [5.269, 2.703, 14.898], [0.716, 1.392, 9.51], [8.485, 3.523, 12.428], [0.493, 5.216, 5.212], [7.225, 8.004, 12.36], [6.892, 3.44, 7.072], [0.962, 1.957, 13.574], [9.544, 8.254, 8.169], [1.056, 6.641, 5.838], [9.451, 8.457, 10.799], [0.534, 10.256, 9.566], [2.916, 3.037, 12.107], [3.296, 7.754, 7.817], [2.926, 1.389, 6.691], [8.011, 1.134, 6.952], [10.193, 0.144, 14.962], [9.472, 4.771, 12.872], [10.473, 7.84, 5.655], [5.292, 7.533, 5.92], [9.605, 1.288, 6.924], [10.063, 10.273, 6.542], [5.323, 0.425, 9.606], [0.107, 3.94, 6.204], [7.954, 8.522, 6.065], [10.096, 2.412, 5.816], [5.92, 7.04, 12.063], [1.397, 1.876, 16.076], [7.516, 9.393, 15.6], [1.54, 3.952, 21.777], [8.259, 0.451, 23.159], [6.607, 2.346, 18.108], [4.258, 7.456, 21.584], [3.012, 0.453, 23.169], [5.673, 2.202, 22.059], [0.456, 7.539, 18.105], [1.372, 9.412, 18.272], [1.192, 2.263, 18.035], [9.51, 3.955, 21.573], [5.166, 2.126, 19.698], [9.509, 0.454, 21.577], [4.308, 2.206, 23.535], [5.432, 9.131, 20.018], [4.258, 0.456, 21.581], [0.426, 5.703, 22.059], [0.133, 4.038, 17.884], [8.173, 9.182, 19.328], [0.169, 2.243, 19.874], [9.507, 7.454, 21.574], [1.539, 7.455, 21.779], [7.731, 0.66, 17.87], [9.557, 2.205, 23.533], [7.117, 9.204, 23.583], [7.116, 5.699, 23.588], [7.012, 9.223, 17.545], [5.673, 9.203, 22.061], [2.637, 3.673, 18.335], [6.918, 5.499, 15.924], [1.866, 2.203, 23.594], [9.38, 7.481, 19.402], [9.124, 0.51, 19.447], [2.912, 5.744, 19.875], [1.867, 9.204, 23.594], [0.12, 9.259, 19.959], [3.011, 7.453, 23.171], [6.788, 0.453, 21.767], [4.258, 3.96, 21.583], [1.538, 0.453, 21.781], [3.302, 6.704, 17.769], [0.426, 2.202, 22.062], [5.555, 4.196, 18.09], [6.81, 5.845, 18.009], [5.51, 5.805, 19.924], [9.558, 9.199, 23.533], [8.262, 7.449, 23.16], [9.301, 3.983, 19.429], [7.115, 2.2, 23.582], [4.266, 0.165, 19.432], [4.251, 7.416, 19.434], [0.425, 9.202, 22.062], [1.548, 5.604, 18.241], [6.789, 3.953, 21.769], [4.528, 7.796, 12.209], [8.177, 5.688, 19.502], [2.936, 9.022, 19.45], [6.785, 7.451, 21.775], [3.011, 3.953, 23.17], [9.557, 5.7, 23.53], [8.261, 3.95, 23.158], [0.18, 5.679, 19.893], [0.018, 0.446, 17.982], [4.308, 5.704, 23.545], [8.019, 3.811, 17.508], [1.865, 5.704, 23.59], [4.17, 4.184, 19.514], [2.171, 8.97, 16.433], [8.301, 7.368, 17.576], [4.31, 9.205, 23.54], [5.671, 5.7, 22.066], [1.397, 6.036, 16.15], [5.473, 10.055, 12.654], [8.269, 4.007, 15.61], [8.06, 2.355, 19.686], [8.593, 10.142, 14.301], [9.838, 7.307, 15.664], [3.22, 5.729, 12.842], [2.803, 7.242, 16.104], [2.614, 0.798, 18.374], [6.074, 9.881, 10.473], [4.467, 4.096, 14.708], [5.462, 5.684, 14.85], [5.496, 2.2, 16.413], [9.425, 2.608, 15.296], [5.218, 10.332, 17.721], [5.748, 7.559, 17.925], [9.25, 6.205, 12.111], [3.525, 0.47, 16.001]]}, "run_times": ["melt and quench of 2 cells with the learned potential PET-MAD, 64 runs (162 atoms): 2,303 to 5,479 s each on 4 vCPUs (AMD EPYC, Intel Xeon).", "r²SCAN relaxation, 128 runs (162 atoms): 106 to 926 s each on 16 vCPUs (AMD EPYC, Intel Xeon).", "HSE06 single point, 4 runs (162 atoms): 407 to 569 s each on 16 vCPUs (AMD EPYC)."]}